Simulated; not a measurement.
{"formula": "Gd5Si4", "space_group": "Pnma", "property": "Bader charges", "method": {"name": "r²SCAN, with Bader's analysis of the density", "program": "our DFT code", "known_error": "In our tests on over 100 crystals, our DFT code's and VASP's mean charges of an element differed by 0.01 e in the median, and by about 0.3 e at most, in perchlorates, where our DFT code's match a calculation with all the electrons."}, "notes": ["Sites are numbered by element in the order of the structure's list, and are given only where an element's atoms differ by 0.05 e or more.", "A Bader charge is not an oxidation state: in a salt it's usually smaller, and in an alloy it also counts how the atoms share the space.", "Our own script averages the atoms' charges, and gives any maximum of the density on a bond between two like atoms of a non-metal or metalloid to those atoms.", "Electrons between the atoms, as in an electride, count as an atom's unless the density has a maximum there.", "The remaining notes are on the crystal's structure and ground state.", "r²SCAN can choose the wrong magnetic order in a metal."], "values": {"mean_charges_e": {"Gd": 1.34, "Si": -1.68}, "charges_of_unlike_sites_e": {"Gd1": 1.23, "Gd2": 1.4, "Gd3": 1.34, "Si1": -1.71, "Si2": -1.63, "Si3": -1.68}, "mean_basin_volumes_Å3": {"Gd": 19.9, "Si": 29.1}}, "structure": {"cell": {"a": 7.553, "b": 14.767, "c": 7.749}, "sites": [["Gd", "4c", 0.1386, 0.25, 0.008], ["Gd", "8d", 0.0339, 0.5983, 0.6837], ["Gd", "8d", 0.186, 0.6223, 0.1798], ["Si", "4c", 0.0189, 0.25, 0.5961], ["Si", "4c", 0.2518, 0.25, 0.3763], ["Si", "8d", 0.1382, 0.041, 0.9748]], "relaxed_in": "r²SCAN", "starting_structure": "a measured one from the Crystallography Open Database"}, "ground_state": {"method": "r²SCAN", "program": "our DFT code", "energy_above_hull_meV_per_atom": 0, "magnetic_order": "ferromagnetic"}, "run_times": {"this_property": ["Our DFT code, r²SCAN single point with Bader charges (36 atoms, 120 k-points, spin-polarised): 4.7 min on 16 vCPUs (AMD EPYC)."]}}